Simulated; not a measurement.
{"formula": "VF4", "space_group": "Pmna", "property": "band gap and magnetic moments under pressure", "method": {"name": "r²SCAN+U+rVV10 (U = 1 eV on V), from cells of slightly less and more volume with the shape and atoms relaxed, at 0 K", "program": "dft", "known_error": "In our tests of r²SCAN on nine mostly stiff crystals without moments, the gap's dE/d ln V was on average 1.0 eV from the measured one and its dE/dP 7 meV per GPa, though a soft crystal's error per GPa can be many times that, and those tests say nothing of a magnet's slopes."}, "notes": ["Its molecules, chains or layers are only weakly bound to one another, so the modulus, and any slope per GPa, is rough.", "The remaining notes are on the crystal's structure and ground state.", "In our tests on five chlorides and bromides, the gap in r²SCAN with a U was up to 1.5 eV too narrow. We have tested no fluoride, whose gap may be several eV too narrow.", "r²SCAN+U+rVV10 can choose the wrong magnetic order, or give one to a crystal that really has none.", "A U can give moments to a compound with one d electron that really has none, as it does the metal SrVO₃, and VO₂, whose ions really pair."], "caution": "Some of these results are doubtful; see the notes after them.", "values": {"gap_slope_with_pressure_meV_per_GPa": -21.1, "gap_slope_with_log_volume_eV": 0.41, "least_direct_gap_slope_with_log_volume_eV": 0.23, "log_moment_slope_with_log_volume": 0.03, "hydrostatic_bulk_modulus_GPa": 19.4}, "structure": {"cell": {"a": 5.511, "b": 4.808, "c": 4.572}, "sites": [["V", "2a", 0, 0, 0], ["F", "4g", 0.25, 0.1498, 0.25], ["F", "4h", 0, 0.3004, 0.7922]], "relaxed_in": "r²SCAN+U+rVV10 (U = 1 eV on V)", "starting_structure": "a calculated one from the Materials Project"}, "ground_state": {"method": "r²SCAN+U+rVV10", "program": "dft", "energy_above_hull_meV_per_atom": 11, "band_gap_eV": 2.06, "magnetic_order": "antiferromagnetic"}, "notes_on_the_results": {"notes": ["With 2% less and more volume (steps of 0.02 in ln V), and the shape and atoms relaxed, in the same magnetic order, the pressure changes by +0.45 and −0.33 GPa, which is a bulk modulus of 19.4 GPa. Each 1% of volume changes a by 0.02%, b by 0.68% and c by 0.30%.", "The r²SCAN+U+rVV10 gap changes by −8 meV when squeezed and by +8 meV when stretched, so dE/d ln V is 0.41 eV and dE/dP is −21.1 meV per GPa.", "The least direct gap changes by −5 meV when squeezed and by +4 meV when stretched, so its dE/d ln V is 0.23 eV and its dE/dP is −11.7 meV per GPa.", "The integral of the spin density's size, which is 0.24 μB per atom, changes by −0.08% when squeezed and by +0.06% when stretched, so d ln m/d ln V is 0.03.", "A slope of under 1 eV in the volume is within the method's error, so even its sign is unsure.", "The remaining notes are on the crystal's structure and ground state.", "The crystal lies 11 meV per atom above another structure of this formula, a measured one (COD 1539645) in space group P2_1/c."]}, "run_times": {"this_property": ["r²SCAN+U+rVV10 relaxation in a fixed cell, 6 runs (10 atoms, 300 k-points, spin-polarised): from 13 s (2 steps) to 24 s (5 steps) on 16 vCPUs (AMD EPYC), summing to 1.8 min.", "r²SCAN+U+rVV10 single point with band energies, 3 runs (10 atoms, 300 k-points, spin-polarised): from 10 s (bands at 97 k-points) to 13 s (bands at 96 k-points) on 16 vCPUs (AMD EPYC), summing to 35 s.", "Together these used 38 vCPU-minutes."]}}